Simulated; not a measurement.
{"formula": "Cr8P5", "space_group": "Amm2", "property": "surface energy and work function", "of": {"face": "(0 3 1)", "terminations": ["Cr, with Cr at 0.26 Å and P at 0.40 Å beneath it as cut", "P, with Cr2P2 at 1.00 Å beneath it as cut"]}, "method": {"name": "r²SCAN on a slab", "program": "dft", "known_error": "In our r²SCAN tests on four faces of Fe and Ni, work functions were 0.25 to 1.0 eV too low, and Fe's mean surface energy matched measurement; other magnets' are untested."}, "notes": ["The slab was started in the crystal's magnetic order, and no other was tried at the face.", "The surface stress is rough: in our test on one face of a metal, it went from 0.8 to 1.9 N/m with the mesh and the thickness.", "The moments are sizes, for each element's outermost atoms, however deep those lie. Each is within a sphere whose radius is about 0.4 of its atom's shortest bond, so a change in that bond at the face changes the value by that alone.", "The cut breaks 28.0 Cr–P (2.35 to 2.77 Å) and 14.0 Cr–Cr (2.79 to 3.02 Å) bonds per nm², for the two new faces together.", "The slab's two sides differ, so its energy and stress are their means, and any pair of numbers is in the order of the terminations.", "The slab is bare and stoichiometric. A learned potential (PET-OMat) chose its cut and starting positions, from which r²SCAN relaxed it, with its middle held. A reconstruction may have been missed, and no other thickness was tried.", "The remaining notes are on the crystal's structure and ground state.", "r²SCAN puts the magnetic metals Cr, Fe and Co too low in energy beside many of their compounds, so one that has been made can seem unstable, most of all where that element is among its competing phases.", "r²SCAN can give a metal moments that are too large, or that the real one lacks, and can choose the wrong order.", "r²SCAN's large moments on Cr made several metals' volumes over 5% too large in our tests."], "structure": {"cell": {"a": 3.422, "b": 16.615, "c": 6.235}, "sites": [["Cr", "2a", 0, 0, 0], ["Cr", "2b", 0.5, 0, 0.3718], ["Cr", "4d", 0, 0.1071, 0.6518], ["Cr", "4d", 0, 0.2343, 0.3594], ["Cr", "4e", 0.5, 0.1365, 1.0043], ["P", "2b", 0.5, 0, 0.7487], ["P", "4d", 0, 0.0963, 0.2712], ["P", "4e", 0.5, 0.2109, 0.6351]], "relaxed_in": "r²SCAN", "starting_structure": "a guess, made by putting other elements into another crystal's structure, and relaxing or resizing it with learned potentials", "slab": {"atoms": 78, "thickness_A": 12.4, "surface_cell": {"a": 3.42, "b": 25.02, "gamma": 90.0}}}, "values": {"mean_surface_energy_J_per_m2": 1.57, "work_function_eV": [4.24, 4.85], "mean_tensile_surface_stress_averaged_over_directions_N_per_m": 0.3, "outer_atoms_move_out_from_slab_middle_A": [{"Cr": 0.02}, {"P": -0.17}], "moment_within_spheres_of_topmost_atoms_μB": [{"Cr": 3.47}, {"Cr": 2.87}], "their_moment_within_spheres_in_the_crystal_μB": [{"Cr": 2.51}, {"Cr": 2.63}]}, "ground_state": {"method": "r²SCAN", "program": "dft", "energy_above_hull_meV_per_atom": 20, "magnetic_order": "antiferromagnetic"}, "notes_on_the_results": {"notes": ["Another cut of this face gives 1.49 J/m², as the mean of its two sides."]}, "run_times": {"this_property": ["The learned potential PET-OMat, first guess at the structure, which DFT may not use (26 atoms): 12 s on 4 vCPUs (AMD EPYC).", "The learned potential PET-OMat, screening and relaxations of candidate slabs, 5 runs: from 50 s (at most 96 atoms, 1 face) to 3.7 min (at most 132 atoms, 7 faces) on 16 vCPUs, summing to 10 min.", "r²SCAN relaxation in a fixed cell, 4 runs (spin-polarised, cell with vacuum): from 62 s (26 atoms, 66 k-points, 7 steps) to 15 min (78 atoms, 22 k-points, 8 steps) on 16 vCPUs, summing to 34 min.", "r²SCAN single point, 7 runs (spin-polarised): from 58 s (26 atoms, 144 k-points, cell with vacuum) to 8.8 min (78 atoms, 48 k-points, cell with vacuum) on 16 vCPUs, summing to 21 min.", "Together these used 18 vCPU-hours.", "These runs were for 4 cuts of its faces together."]}}